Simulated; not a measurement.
{"formula": "AsSe", "space_group": "Pmma", "property": "electric field gradients and quadrupole couplings", "method": {"name": "r²SCAN+rVV10", "program": "dft", "known_error": "In our tests on 74 crystals, 83 quadrupole couplings of various elements lay typically 10% from the measured ones, and within 25% four times in five, though small ones can be far off."}, "notes": ["The gradients are for atoms at rest. Vzz is the tensor's principal value of largest size. A coupling is the size of eQVzz/h, for the isotope's tabulated quadrupole moment Q (Stone, IAEA, INDC(NDS)-0833, 2021)."], "caution": "Some of these results are doubtful; see the notes after them.", "values": {"sites": {"As": {"Vzz_1e21_V_per_m2": 11.7, "asymmetry": 0.84, "Vzz_axis": "along b", "isotope": "75As", "quadrupole_coupling_size_MHz": 87.9, "highest_NQR_line_MHz": 48.9}, "Se": {"Vzz_1e21_V_per_m2": -47.8, "asymmetry": 0.27}}}, "structure": {"cell": {"a": 5.4, "b": 3.489, "c": 6.247}, "sites": [["As", "2e", 0.25, 0, 0.0135], ["Se", "2f", 0.25, 0.5, 0.2799]], "relaxed_in": "r²SCAN+rVV10", "starting_structure": "a calculated one from the Alexandria database"}, "ground_state": {"method": "r²SCAN+rVV10", "program": "dft", "energy_above_hull_meV_per_atom": 105, "magnetic_order": "none"}, "notes_on_the_results": {"notes": ["By Löwdin's projections, As's p orbital along the axis of Vzz holds 0.86 electrons, and the two across it 1.05 each on average. These counts move charge from anions to cations, so they compare only between sites with like neighbours, and to about 0.03 electron. In our tests an imbalance of under 0.2 electron followed the gradient poorly.", "At Se, a coarser mesh of k-points may change the gradient by up to a quarter, or by 0.04 × 10²¹ V/m² where it is small.", "Where the asymmetry is near 1, Vzz's sign and axis say little.", "The remaining notes are on the crystal's structure and ground state.", "Another structure of this formula, a measured one (COD 9013605) in space group P2_1/c, made of separate As₄Se₄ molecules, lies 100 meV per atom below the crystal."]}, "run_times": {"this_property": ["r²SCAN+rVV10 single point with electric field gradients, 2 runs (4 atoms): 10 s (3,366 k-points) and 21 s (8,372 k-points) on 16 vCPUs (AMD EPYC).", "r²SCAN+rVV10 single point (4 atoms, 1,764 k-points): 19 s on 16 vCPUs (Intel Xeon).", "Together these used 13 vCPU-minutes."]}}